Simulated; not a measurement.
{"formula": "C10H18AuClCuN4O4", "space_group": "C222_1", "property": "Bader charges", "method": {"name": "r²SCAN+rVV10, with Bader's analysis of the density", "program": "our DFT code", "known_error": "In our tests on over 100 crystals, our DFT code's and VASP's mean charges of an element differed by 0.01 e in the median, and by about 0.3 e at most, in perchlorates, where our DFT code's match a calculation with all the electrons."}, "notes": ["Sites are numbered by element in the order of the structure's list, and are given only where an element's atoms differ by 0.05 e or more.", "A Bader charge is not an oxidation state: in a salt it's usually smaller, and in an alloy it also counts how the atoms share the space.", "Our own script averages the atoms' charges, and gives any maximum of the density on a bond between two like atoms of a non-metal or metalloid to those atoms.", "The values leave out spin–orbit coupling.", "The remaining notes are on the crystal's structure and ground state.", "Without a U, the gap in r²SCAN+rVV10 of a compound with moments on an open d shell can be several times too narrow.", "r²SCAN+rVV10 can choose the wrong magnetic order, or give one to a crystal that really has none."], "caution": "The crystal's structure or ground state is in some doubt; see the notes after the results.", "values": {"mean_charges_e": {"N": -1.26, "H": 0.07, "Cu": 1.18, "Au": 0.34, "C": 0.31, "O": -1.05, "Cl": 3.29}, "charges_of_unlike_sites_e": {"N1": -1.42, "N2": -1.09, "H1": 0.07, "H2": 0.03, "H3": 0.01, "H4": 0.01, "H5": 0.43, "H6": 0.01, "H7": 0.01, "H8": 0.04, "H9": 0.06, "C1": 0.91, "C2": 0.0, "C3": 0.03, "C4": 0.33, "C5": 0.29}, "mean_basin_volumes_Å3": {"N": 14.7, "H": 6.2, "Cu": 9.8, "Au": 33.6, "C": 9.0, "O": 16.6, "Cl": 5.4}}, "structure": {"cell": {"a": 7.033, "b": 17.453, "c": 12.605}, "sites": [["N", "8c", 0.0143, 0.1468, 0.1415], ["N", "8c", 0.0188, 0.3125, 0.1417], ["H", "8c", 0.0372, 0.2447, 0.4926], ["H", "8c", 0.0389, 0.3442, 0.5182], ["H", "8c", 0.0436, 0.4557, 0.4452], ["H", "8c", 0.01, 0.4205, 0.8482], ["H", "8c", 0.1625, 0.3153, 0.1294], ["H", "8c", 0.1754, 0.4553, 0.1233], ["H", "8c", 0.1947, 0.4683, 0.6966], ["H", "8c", 0.1961, 0.3832, 0.3011], ["H", "8c", 0.2305, 0.3014, 0.4479], ["Cu", "4b", 0, 0.2262, 0.25], ["Au", "4a", 0.0119, 0, 0], ["C", "8c", 0.0123, 0.0928, 0.0882], ["C", "8c", 0.0202, 0.4563, 0.1338], ["C", "8c", 0.0392, 0.4716, 0.6938], ["C", "8c", 0.0403, 0.3846, 0.3059], ["C", "8c", 0.0774, 0.3001, 0.4607], ["O", "8c", 0.0567, 0.1758, 0.6617], ["O", "8c", 0.1576, 0.2725, 0.7819], ["Cl", "4b", 0, 0.7757, 0.25]], "relaxed_in": "r²SCAN+rVV10", "starting_structure": "a measured one from the Crystallography Open Database"}, "ground_state": {"method": "r²SCAN+rVV10", "program": "our DFT code", "energy_above_hull_meV_per_atom": 423, "magnetic_order": "antiferromagnetic", "kind_of_order_is_decided_in_this_method": false}, "notes_on_the_results": {"notes": ["The basins leave out 3% of the cell, where the density is under 0.001 electrons per bohr³.", "The remaining notes are on the crystal's structure and ground state.", "The magnetic order is undecided, since the lowest states are too close to rank with confidence. The spins lie 7.0 Å or more apart and hardly couple, so they would be paramagnetic at all but the lowest temperatures.", "The gap depends on the order: in r²SCAN+rVV10 and on the same k-points, another state, with a net moment of 1.0 μB per formula unit, has a gap that is 0.09 eV narrower."]}, "run_times": {"this_property": ["Our DFT code, r²SCAN+rVV10 single point with Bader charges (78 atoms, 72 k-points, spin-polarised): 3.9 min on 16 vCPUs (AMD EPYC)."]}}